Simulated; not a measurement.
{"formula": "Hf2WPd", "space_group": "P4/mmm", "property": "plasma frequency and Fermi velocity", "method": {"name": "r²SCAN", "program": "The DFT code and BoltzTraP2 26.3.1", "known_error": "In our tests on 28 metals, its plasma frequencies missed the measured ones by 13% in the median and were mostly too high, most of all in the magnets Fe and FeSn, at 1.7 and 2.6 times the measured."}, "notes": ["BoltzTraP2 interpolated the bands from 256 irreducible k-points. The sums over the Fermi surface are at 300 K, without spin–orbit coupling. The plasma frequency is Drude's, unscreened. All electrons are taken to have one mean free path λ, which isn't calculated. Correlations that make electrons heavier are left out."], "structure": {"cell": {"a": 3.316, "c": 6.6}, "sites": [["Hf", "2g", 0, 0, 0.2424], ["W", "1c", 0.5, 0.5, 0], ["Pd", "1d", 0.5, 0.5, 0.5]], "relaxed_in": "r²SCAN", "starting_structure": "a calculated one from the Alexandria database"}, "values": {"plasma_frequency_eV": 4.94, "rms_fermi_velocity_1e5_m_per_s": 5.24, "resistivity_times_mean_free_path_1e-16_ohm_m2": 11.2, "lowest_plasma_frequency_eV": 4.02, "highest_plasma_frequency_eV": 5.34, "resistivity_times_mean_free_path_along_best_axis_1e-16_ohm_m2": 9.5, "resistivity_times_mean_free_path_along_worst_axis_1e-16_ohm_m2": 17.4}, "ground_state": {"method": "r²SCAN", "program": "dft", "energy_above_hull_meV_per_atom": 74, "magnetic_order": "none"}, "notes_on_the_results": {"notes": ["The plasma frequency is 5.34 eV in the ab plane and 4.02 along c, with a root mean square of 4.94. On their own k-mesh, these sums have 0.62 states per eV and atom at the Fermi level.", "The resistivity times λ is 9.50 × 10⁻¹⁶ Ω m² in the ab plane and 17.4 along c, with a harmonic mean of 11.2."]}, "run_times": {"this_property": ["r²SCAN single point with band energies, 3 runs (4 atoms, 576 k-points): from 11 s (bands at 105 k-points) to 20 s (bands at 320 k-points) on 4 vCPUs (AMD EPYC), summing to 46 s.", "BoltzTraP2, band interpolation and Boltzmann transport, 2 runs (4 atoms, 5 bands): 5 s (105 irreducible k-points) and 6 s (256 irreducible k-points) on 4 vCPUs (AMD EPYC).", "Together these used 3.8 vCPU-minutes."]}}